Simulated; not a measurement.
{"step": "Ru(Cp)* → Ru(cyclo[CCHCHCHCH])* + H*", "abbreviations": {"Cp": "cyclopentadienyl, C5H5"}, "face": "Ru(10-11)", "about": "Part of a network of reactions for the thermal atomic layer deposition of Ru on itself. The slab was cut from the crystal at rev-vdW-DF2's lattice (a = 2.711, c = 4.276 Å), and is 6.5 Å thick, with its lowest 50% of atoms held. In rev-vdW-DF2 its surface energy is 10% above that of the lowest face that was tried, (0001). In rev-vdW-DF2's tests of this slab with Cl, CO and an adatom, a finer k-mesh than the energies' moved an energy of adsorption by up to 0.02 eV (1.0%), a wider cell (where the site was the same) by 0.008 eV (0.4%), and more held layers by 0.09 eV (4.8%), where the percentages are of those energies' mean size.", "method": "Plane-wave PAW DFT in our DFT code. rev-vdW-DF2 made the structures and vibrations, from starts that learned potentials proposed, and r²SCAN+rVV10, optB88-vdW and RPBE are single points on those structures. optB88-vdW is close kin to rev-vdW-DF2, so their agreement shows little, and RPBE has no dispersion, so it binds large fragments too weakly. A star marks what is adsorbed. Each fragment is alone in its cell on a clean face, where a film that grows is crowded and rough. Energies are electronic, with no zero-point energy unless they say so. The slab is Ru56, with its lowest 28 atoms held, in a cell of 0.93 nm² by 25 Å, with a dipole correction. Its k-mesh is 2×2 shifted for structures and 3×3 for energies, which are extrapolated from a Gaussian smearing of 0.2 eV. Each energy had a search for lower electronic states. rev-vdW-DF2's also tested for a magnet, and the other methods have spin only where it found one. Wavenumbers are with the slab held still, so by the reduced mass the stretch of a bond to one of its atoms is too low, by up to about half where that atom is much the lighter. Reactants and products are each at their lowest found, and apart, from runs that aren't among those timed here. Atoms count as bonded within 1.22 times the sum of their covalent radii plus 0.1 Å, and hollows of different stacking aren't told apart.", "search": "The learned potential PET-MAD began 18 scans and 40 guesses with the bonds half made, and refined the lowest, which it also tried at 24 other places. Another learned potential climbed from 32 copies of the lowest tops. DFT tried 2 of the lowest paths, and a lower one may exist. Moves between sites and conformers are taken to be faster than the step. One calculator jumped between all these structures, which is the likely cause of any warning on its trajectory's energy.", "known_errors": ["Against 15 barriers of small molecules on Ru, Rh, Ir and NiAl, derived from measurements (three are those of functionals that match molecular beams, one of them RPBE), the mean absolute error was 0.41 eV (46% of the mean size) in rev-vdW-DF2, 0.50 (55%) in r²SCAN+rVV10, 0.35 (39%) in optB88-vdW and 0.16 (18%) in RPBE. On average rev-vdW-DF2 put the 7 from the gas 0.56 eV (77%) too low, the 5 splittings on the surface 0.29 eV (31%) too low and the 3 recombinations 0.28 eV (22%) too high. In rev-vdW-DF2, 29 differences between them of over 0.2 eV (0.87 on average) were 58% off, and 86% had the right sign. So rev-vdW-DF2 missed our pass mark (0.2 eV and 25%, with differences under 50% off and 85% right in sign). RPBE met it. Trends between faces are barely tested. No measured case had a halogen, a precursor or a large ligand, or was on Mo or a silicide.", "In all 26 whole reactions that were checked against tabulated enthalpies (of metal halides, carbonyls and RuO₄), all four methods put the way from the gaseous precursor to the film too far uphill, by a mean 1.6 to 1.9 eV a molecule (47% to 57% of the mean size). Their spread doesn't show this error, and how it's shared among the steps is unknown.", "A random 162 steps were searched again on PET-MAD alone, about three times as hard and from another seed. In rev-vdW-DF2 its top was over 0.1 eV lower (about 14% of a typical barrier) in 24, and that much higher in 11. Only 10 of the lower ones were converged saddles that lead to the products, and those were at most 0.5 eV lower.", "As a test of the program alone, VASP made r²SCAN+rVV10 single points on the same structures for 1099 steps of smaller fragments without spin. Its barriers differed from our DFT code's by a mean 0.004 eV (0.6% of their mean size), and by at most 0.03."], "outcome": "The top is a saddle that was converged on DFT's forces, with a negative curvature along its mode. DFT relaxations from its two sides gave the structures before and after it. Those could stop at 0.05 eV/Å, so either may be a shelf and no true minimum.", "top_above_the_reactants_eV": {"rev-vdW-DF2": 0.92, "r²SCAN+rVV10": 0.95, "optB88-vdW": 1.02, "RPBE": 1.24, "range": "0.32 eV, 31% of their mean size (0.10 eV without RPBE)"}, "reaction_energy_eV": {"rev-vdW-DF2": -0.16, "r²SCAN+rVV10": -0.26, "optB88-vdW": 0.01, "RPBE": 0.53, "range": "0.79 eV, 329% of their mean size (0.27 eV without RPBE)", "signs": "differ, but only by RPBE's"}, "rates": {"about": "By transition-state theory, at kT/h over the highest in free energy of the top and the two sides, with no tunnelling, diffusion or count of equivalent paths. Where two fragments meet, a constant is per site, and is to be multiplied by both coverages. The adsorbate's atoms vibrate harmonically on a rigid slab, with imaginary modes and those under 50 cm⁻¹ raised to that, which understates the entropy of what is loosely bound.", "°C": [200, 300, 400], "forward": {"rev-vdW-DF2_zero_point_change_to_the_top_eV": -0.19, "rev-vdW-DF2_prefactor_over_the_top_at_300_°C_per_s": "1.1e+12", "log10_rate_constant_per_s": {"rev-vdW-DF2": [4.1, 5.6, 6.6], "r²SCAN+rVV10": [3.8, 5.3, 6.4], "optB88-vdW": [3.1, 4.7, 5.9], "RPBE": [0.8, 2.8, 4.2], "range": [3.3, 2.8, 2.4], "range_without_RPBE": [1.0, 0.9, 0.7]}}, "backward": {"rev-vdW-DF2_zero_point_change_to_the_top_eV": 0.01, "rev-vdW-DF2_prefactor_over_the_top_at_300_°C_per_s": "1.8e+13", "log10_rate_constant_per_s": {"rev-vdW-DF2": [1.6, 3.7, 5.2], "r²SCAN+rVV10": [0.3, 2.6, 4.2], "optB88-vdW": [2.4, 4.4, 5.7], "RPBE": [5.5, 6.9, 7.9], "range": [5.2, 4.3, 3.7], "range_without_RPBE": [2.1, 1.8, 1.5]}}}, "in_rev-vdW-DF2": {"apart": {"Ru(Cp)*": "Ru to 4 Ru", "Ru(cyclo[CCHCHCHCH])*": "Ru to 4 Ru; C to 1 Ru (×5)", "H*": "H to 3 Ru"}, "along_the_path": {"before": {"eV_against_the_top_on_the_structures_mesh": -0.9, "parting_C6–H7_Å": 1.09, "bonded": "Ru to 4 Ru"}, "top": {"eV_against_the_top_on_the_structures_mesh": 0.0, "parting_C6–H7_Å": 1.49, "bonded": "Ru to 4 Ru; C to 1 Ru; H to 1 Ru"}, "after": {"eV_against_the_top_on_the_structures_mesh": -0.58, "parting_C6–H7_Å": 2.77, "bonded": "Ru to 4 Ru; C to 1 Ru; H to 2 Ru"}}, "at_the_top": {"bonds_to_the_slab_Å": {"Ru1–Ru(s)": [2.51, 2.52, 2.58, 2.59], "C6–Ru(s)": [2.11], "H7–Ru(s)": [1.69]}, "own_bonds_Å": {"Ru1–C2": 2.25, "Ru1–C4": 2.31, "C2–C4": 1.42, "Ru1–C6": 2.35, "C4–C6": 1.46, "Ru1–C8": 2.31, "C6–C8": 1.46, "Ru1–C10": 2.25, "C2–C10": 1.44, "C8–C10": 1.42}, "bader_charge_e": -0.14, "bader_charges_e": {"Ru1": 0.22, "C2": -0.11, "C4": -0.1, "C6": -0.2, "C8": -0.1, "C10": -0.11}, "work_function_eV": {"clean": 5.2, "with_it": 4.34}, "d_band_centre_of_the_bonded_atoms_when_clean_eV": -1.38, "largest_move_of_a_slab_atom_Å": 0.23, "wavenumbers_cm-1": "770i 80 84 104 162 178 204 279 320 351 467 538 580 765 769 797 804 835 854 971 1018 1037 1077 1146 1254 1314 1366 1372 1740 3100 3101 3140 3153", "structure_Å": "Ru1 0.00 0.00 1.56; C2 0.67 -0.73 3.58; H3 0.04 -1.38 4.19; C4 1.66 -1.17 2.67; H5 1.92 -2.21 2.46; C6 2.30 -0.01 2.04; H7 3.78 -0.02 1.87; C8 1.67 1.14 2.68; H9 1.93 2.18 2.48; C10 0.67 0.71 3.59; H11 0.04 1.35 4.21; Ru(s) 1.16 1.36 -0.30; Ru(s) 1.15 -1.38 -0.30; Ru(s) -1.48 1.40 0.09; Ru(s) -1.47 -1.43 0.09; Ru(s) 3.38 -0.01 0.23"}}, "doubts": ["Some of these results are doubtful; see the notes after them."], "notes_on_the_results": {"doubts": ["Ru(cyclo[CCHCHCHCH])* has a ring that lies on the slab, and holds its Ru by only one carbon, so it's well on the way to splitting."]}, "run_times": ["a search for a fragment's poses with the learned potential PET-MAD (67 atoms): 665 s on 16 vCPUs (Intel Xeon).", "a search for a step's saddles with the learned potential PET-MAD (67 atoms): 903 s on 16 vCPUs (Intel Xeon).", "rev-vdW-DF2 search for a saddle and its ends in our DFT code, with the learned potential PET-MAD choosing the steps (67 atoms): 480 s on 16 vCPUs (AMD EPYC).", "rev-vdW-DF2 relaxation of a slab in our DFT code (56 atoms): 27 s on 16 vCPUs (AMD EPYC).", "rev-vdW-DF2 single point on a slab in our DFT code, with a search for lower electronic states, 3 runs (56 to 67 atoms): 19 to 886 s each on 16 vCPUs (AMD EPYC, Intel Xeon).", "r²SCAN+rVV10 single point on a slab in our DFT code, with a search for lower electronic states, 2 runs (56 to 67 atoms): 107 to 282 s each on 16 vCPUs (AMD EPYC, Intel Xeon).", "optB88-vdW single point on a slab in our DFT code, with a search for lower electronic states, 2 runs (56 to 67 atoms): 46 to 68 s each on 16 vCPUs (AMD EPYC, Intel Xeon).", "RPBE single point on a slab in our DFT code, with a search for lower electronic states, 2 runs (56 to 67 atoms): 29 to 84 s each on 16 vCPUs (AMD EPYC, Intel Xeon).", "searches for saddles and their ends with a learned potential, and not DFT (67 atoms): 19 s on one shared H100.", "rev-vdW-DF2 force constants of an adsorbate by finite differences in our DFT code, 2 runs (67 atoms): 554 to 618 s each on 16 vCPUs (Intel Xeon)."]}